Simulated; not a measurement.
{"material": "amorphous Si₇₂Zn₂₈ oxide", "nominal_atomic_percent": {"O": 63.24, "Si": 26.47, "Zn": 10.29}, "how_its_cells_were_made": "The learned potential PET-MAD-S 1.6 cooled 6 melts of about 98 atoms (starting temperature 3900 to 4300 K) at 86 to 96 K/ps, with its pressure corrected to DFT's, to 45% of their starting temperature, and then to 300 K in a few ps. VASP, in r²SCAN+rVV10 without spin, then relaxed each glass's atoms and volume at 0 K. Springs kept the hot anions from pairing. So fast a quench leaves more disorder than a real glass has, and the composition may really crystallise or unmix.", "cell": "Number 3 of 6. One cell's values scatter about the glass's.", "atoms_in_the_cell": {"O": 62, "Si": 26, "Zn": 10}, "structure": {"method": "A learned potential's quench, last relaxed in r²SCAN+rVV10 by our DFT code.", "cubic_cell_side_angstrom": 11.269, "positions_angstrom": {"O": [[3.73, 0.22, 9.52], [8.94, 4.35, 1.74], [4.27, 5.34, 0.77], [6.81, 4.8, 3.55], [2.15, 6.53, 2.15], [5.98, 8.43, 7.47], [0.19, 3.11, 2.35], [10.33, 7.33, 5.36], [6.21, 0.85, 10.27], [4.34, 6.27, 3.41], [8.82, 8.17, 0.66], [5.41, 2.78, 4.55], [2.01, 3.01, 10.56], [6.84, 3.8, 0.29], [2.17, 10.03, 1.79], [3.48, 4.52, 5.13], [4.58, 2.73, 9.47], [3.39, 1.88, 5.71], [10.23, 2.06, 4.34], [2.52, 10.74, 4.74], [10.15, 8.74, 3.05], [4.1, 1.68, 0.47], [6.19, 7.93, 0.51], [5.01, 6.45, 5.98], [8.73, 3.77, 9.78], [7.18, 2.43, 2.59], [7.03, 10.66, 8.26], [8.81, 2.07, 0.53], [3.93, 0.93, 3.17], [2.49, 7.03, 5.28], [0.8, 8.04, 0.65], [9.65, 4.71, 4.26], [1.32, 0.93, 8.91], [11.02, 5.72, 7.38], [6.36, 4.57, 9.03], [7.8, 6.1, 10.66], [1.72, 10.12, 10.51], [7.59, 9.13, 2.8], [10.84, 6.17, 2.33], [2.88, 4.07, 2.47], [5.05, 10.29, 1.19], [7.66, 8.46, 9.57], [6.59, 8.04, 4.87], [8.72, 1.11, 9.36], [0.22, 9.65, 5.03], [10.89, 2.42, 10.23], [0.71, 5.43, 0.1], [1.54, 1.8, 4.01], [0.88, 4.42, 5.53], [8.43, 6.72, 2.85], [5.28, 9.38, 9.87], [6.41, 10.74, 4.48], [6.68, 2.06, 8.02], [7.89, 2.94, 5.1], [7.56, 6.4, 6.76], [4.89, 3.68, 7.04], [9.96, 3.44, 6.59], [11.18, 0.33, 2.51], [8.76, 9.48, 5.17], [3.49, 8.4, 0.23], [2.23, 9.89, 7.94], [0.92, 3.37, 8.08]], "Si": [[7.41, 4.6, 10.26], [1.05, 2.44, 9.4], [9.49, 5.42, 2.81], [7.91, 3.15, 1.35], [7.6, 7.66, 10.97], [3.45, 5.55, 2.12], [2.24, 10.88, 9.17], [9.46, 3.27, 5.05], [6.46, 9.23, 8.78], [9.29, 2.32, 10.27], [8.83, 8.23, 2.27], [2.02, 9.09, 0.46], [2.91, 0.98, 4.43], [7.18, 0.83, 8.96], [4.31, 3.21, 5.63], [7.33, 9.47, 4.39], [0.79, 6.51, 1.24], [0.06, 1.74, 3.19], [6.8, 3.28, 3.96], [10.18, 8.8, 4.71], [5.66, 3.27, 8.37], [0.11, 4.19, 6.94], [5.0, 9.02, 0.18], [4.64, 1.3, 10.27], [3.77, 6.13, 5.0], [6.33, 7.3, 6.37]], "Zn": [[1.01, 10.27, 3.31], [1.64, 3.86, 3.87], [1.7, 9.93, 6.24], [0.77, 6.46, 5.68], [3.3, 0.25, 1.44], [9.35, 6.32, 6.76], [5.5, 11.07, 2.91], [0.68, 3.65, 0.63], [6.38, 6.56, 3.47], [3.64, 3.62, 0.27]]}}, "density": {"method": "The volume that VASP's r²SCAN+rVV10 gave after the learned potential's quench.", "known_error": "It was 4% from the measured density (root mean square) in 45 oxide glasses and dense films.", "g_per_cm3": 2.76}, "thermal_conductivity": {"method": "Calculated by the harmonic theory of Allen and Feldman, in r²SCAN+rVV10 without spin, by our plane-wave PAW DFT code. That relaxed the cell's atoms again at its volume, to 0.003 eV/Å, and found its force constants by perturbation theory, at 500 eV and Γ. They were interpolated to 4×4×4 wavevectors, with the long-ranged forces of the Born charges. A mode's diffusivity sums its couplings to the others by the heat flux, and we gave that sum's delta function a Gaussian's standard deviation of 1.4 meV, which is four spacings of the lower half of the modes. The modes have Bose–Einstein statistics, and the structure is frozen at every temperature. Anharmonicity, the long free paths of sound waves, any electrons' heat and a film's interfaces are left out.", "known_error": "It usually reads low, and it failed its check on films. For about 55 bulk oxide glasses at room temperature, it gave a median 0.8 of the measured value, and 0.65 to 1.1 for eight in ten. About a quarter of those were measured as diffusivities, which we multiplied by our own heat capacities. For 19 oxide and nitride films the median was 0.8 too, but that range was 0.5 to 1.6, and it predicted the changes between one laboratory's films no better than assuming none. In–Zn and In–Ga–Zn oxides read 0.45 to 0.75, and no oxide of Hf or Zr could be checked. Other temperatures are nearly unchecked, and the cold values can be much lower still, as Si₃N₄'s was at 100 K.", "at_300_k_w_per_m_k": 0.705, "along_x_y_and_z_at_300_k_w_per_m_k": [0.777, 0.651, 0.687], "by_temperature_w_per_m_k": {"100 K": 0.384, "150 K": 0.51, "200 K": 0.596, "250 K": 0.658, "300 K": 0.705, "400 K": 0.77, "500 K": 0.812, "600 K": 0.84}}, "dielectric_response": {"method": "Perturbation theory in r²SCAN+rVV10 by our DFT code, on a shifted 2×2×2 mesh, with the ions' part from the harmonic modes at Γ. One soft mode can dominate that part in a cell.", "known_error": "These weren't themselves checked against measurements. In 356 oxide cells both constants were a median 2% above those of a method in VASP, whose static constant erred by about 25% against measured oxides. That one was 1.6 to 1.8 times too high for five of nine films with much La or Zr, and only 0.4 to 0.6 of the four highest measured constants, those of Nb₂O₅, SrTa₂O₆, LaLuO₃ and a bismuth borate.", "electronic_dielectric_constant": 2.35, "static_dielectric_constant": 5.43, "mean_born_charges_e": {"O": -1.63, "Si": 3.14, "Zn": 1.92}}, "run_times": ["r²SCAN+rVV10 relaxation, perturbation theory with a field and Allen–Feldman sums in our DFT code (98 atoms): 446 s on 16 vCPUs (AMD EPYC)."]}